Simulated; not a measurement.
{"formula": "Dy2O3", "space_group": "Ia-3", "property": "point defect", "of": {"defect": "N on O's site"}, "method": {"name": "HSE06 supercell at one k-point, with the atoms relaxed from where r²SCAN left them after a search in PBEsol, and corrected for its size, with r²SCAN's changes of energy in a larger supercell of 160 atoms", "program": "VASP 6.6.1, with our DFT code for the band gap and the permittivities, and pydefect 0.10.1 for the correction", "known_error": "Only two deep acceptors' levels were checked, which were 0.06 and 0.13 eV deeper than measured; those tests had no larger supercell and no relaxation in the hybrid."}, "notes": ["The remaining notes are on the crystal's structure and ground state.", "Dy is calculated as trivalent, with its 4f electrons held in the core, so their moment and levels are left out. Its PAW file is pslibrary's, regenerated with an added f projector that was set by agreement with VASP.", "The gap in r²SCAN is usually too narrow, but the 4f levels that are left out, above all Pr's and Tb's, can really lie inside a wide gap, and make the real one narrower still."], "caution": "Some of these results are doubtful; see the notes after them.", "structure": {"cell": {"a": 10.598}, "sites": [["Dy", "8a", 0, 0, 0], ["Dy", "24d", 0.2825, 0, 0.25], ["O", "48e", 0.0986, 0.141, 0.6295]], "relaxed_in": "r²SCAN", "starting_structure": "a calculated one from the Materials Project"}, "values": {"host_band_gap_eV": 5.48, "stable_charges": null, "transition_levels": [{"charges": "+3/+2", "above_valence_band_eV": 1.1, "below_conduction_band_eV": 4.38}, {"charges": "+2/0", "above_valence_band_eV": null, "below_conduction_band_eV": null}, {"charges": "0/-1", "above_valence_band_eV": 2.38, "below_conduction_band_eV": 3.11}], "capture_of_a_carrier": {"charge_before": 0, "captures": "electron", "zero_phonon_line_eV": 3.11, "relaxation_energy_eV": 1.08, "mean_phonon_energy_meV": 48, "huang_rhys_factor": 22.7, "classical_barrier_to_nonradiative_capture_eV": 0.95, "emission_peak_if_radiative_eV": 2.02, "emission_width_at_300_K_eV": 0.63}}, "ground_state": {"method": "r²SCAN", "program": "our DFT code", "energy_above_hull_meV_per_atom": 0, "magnetic_order_without_4f_moments": "none"}, "notes_on_the_results": {"notes": ["Charges from +3 to −1 were calculated, in a supercell of 80 atoms whose images lie 10.6 Å apart. There, at one mean-value k-point, away from Γ, VASP relaxed 37 defect structures with PBEsol, and then, with r²SCAN, the best at each charge that the defect held. A relaxation stops, often at its first step in the second functional, once it is predicted to gain under 4 meV more in the first or 8 meV in the second, and that gain is counted. One that runs out of steps may have up to 50 meV left. The size correction (after Kumagai and Oba) uses a static permittivity of 12.8.", "VASP then relaxed the perfect cell and five of the defect's structures in HSE06, on the same lattice. The perfect cell's atoms moved by up to 0.01 Å, which gained 0.01 eV, and the defect's structures were given the same moves beforehand. The valence-band top is the perfect cell's highest level, moved by r²SCAN's step from its k-point to the true top, and the gap of 5.5 eV is HSE06's by our DFT code. The 4f electrons of Dy are held in the core, so any band edge, level or trapping that they would bring is left out.", "The study in r²SCAN has these doubts. The closed shell at a charge of +1 came out unstable beside a stable open one, from whose structure it wasn't started. So a lower form or spin of it may have been missed, and its energy and levels aren't settled. The hybrid started only from its structures, so a level beside a charge of +1 isn't settled here either.", "With r²SCAN, VASP also relaxed the states that are stable or nearly so in a larger supercell, of 160 atoms whose images lie 15.0 Å apart, and corrected them likewise. That changed their energies by +0.18 eV at +3, +0.05 eV at +2, −0.01 eV at +1, 0.00 eV at 0 and +0.01 eV at −1. HSE06 wasn't run in that cell, and its energies at those charges are given the same changes. A still larger cell might move a level by up to as much again, either way.", "As the Fermi level rises through the gap, the defect's charge seems to go from +3 to +2, then 0, then −1. (+3/+2) lies 1.10 eV above the valence-band top and 4.38 eV below the conduction-band bottom. (+2/0) isn't settled, and came out 1.72 eV above the valence-band top and 3.76 eV below the conduction-band bottom. It takes more than one electron at once (negative U), and there the charge +1 lies 0.25 eV higher. (0/−1) lies 2.38 eV above the valence-band top and 3.11 eV below the conduction-band bottom.", "Counting from the valence-band top, the study from r²SCAN's energies, in the same gap, has (+3/+2) at 1.09 eV; (+2/0) at 1.56 eV; (0/−1) at 2.41 eV. Not all of that study's levels are settled.", "At a charge of −1, it has 4 Dy at 2.20 to 2.27 Å, where O had 4 Dy at 2.25 to 2.33 Å. At a charge of 0, with one unpaired electron and 69% of the atoms' spin on one N, it has 4 Dy at 2.29 to 2.41 Å, where O had 4 Dy at 2.25 to 2.33 Å. At a charge of +2, with one unpaired electron and 83% of the atoms' spin on one N and one O, it has 1 O at 1.39 Å and 1 Dy at 2.29 Å, where O had 4 Dy at 2.25 to 2.33 Å, and lies 1.0 Å off the site, and one O atom has moved 0.9 Å towards the defect's site. At a charge of +3, with two unpaired electrons and 87% of the atoms' spin on one N and one O, it has 1 O at 1.28 Å and 1 Dy at 2.43 Å, where O had 4 Dy at 2.25 to 2.33 Å, and lies 1.1 Å off the site, and one O atom has moved 0.9 Å towards the defect's site.", "The defect's own relaxation in HSE06 gained 0.03 eV at +3, 0.01 eV at +2, 0.01 eV at +1, 0.01 eV at 0 and 0.00 eV at −1.", "At a charge of 0 the defect can capture an electron from the conduction-band bottom, which frees 3.11 eV. The atoms then move, by 2.9 amu^½ Å in mass-weighted distance, and give 1.08 eV to phonons, so the emission peaks at 2.02 eV. Of that relaxation, 0.36 eV is the correction for the cell's size, mostly for the ions' polarisation beyond it. The motion and its forces are only those within the cell. By the forces that set off that motion, the phonons' mean energy is 48 meV, and so the Huang–Rhys factor is 23. That makes the band 0.53 eV wide at half its height in the cold, and 0.63 eV at 300 K. The two states' parabolas cross 0.95 eV up, which is the classical barrier to capture without light. Any error in HSE06's gap passes into these energies. Stiff modes rule the phonons' mean energy, so the Huang–Rhys factor is a lower bound. In our one test, HSE06 put the emission of C in GaN 0.6 eV too low.", "No charge more positive than +3 was calculated, though it may reach one, so a level may be missing. Each charge's spin was chosen in PBEsol, at a k-point that splits degenerate levels, so a higher one may be the true one. Only the nearest neighbours are listed, so longer bonds may be left out.", "HSE06 often makes so wide a gap too narrow, by a few tenths of an eV or, in the widest, by over 2 eV, so levels may lie further from one edge or both than is given, and one just inside the true gap may be missed.", "The remaining notes are on the crystal's structure and ground state.", "Only estimates put some other structures of this formula higher, so one may still be lower. They rest partly on a stored DFT result in VASP's r²SCAN+rVV10, shifted by a fit to the scale of our DFT code's r²SCAN, and partly on a structure that a learned potential relaxed, and DFT didn't."]}, "run_times": {"this_property": ["Our DFT code, r²SCAN single point (40 atoms, 3×3×3 k-mesh): 10 s on 4 vCPUs (AMD EPYC).", "Our DFT code, HSE06 single point with band energies (40 atoms, 2×2×2 k-mesh, bands at 2 k-points): 2.6 min on 16 vCPUs (AMD EPYC).", "Our DFT code, r²SCAN single point with band energies (40 atoms, 32 k-points, bands at 4 k-points): 18 s on 4 vCPUs (AMD EPYC).", "Our DFT code, r²SCAN DFPT Γ-point phonons, permittivity and Born charges with their ground state (40 atoms, 3×3×3 k-mesh): 9.3 min on 16 vCPUs (AMD EPYC).", "pydefect, finite-size charge corrections, 48 runs: 2 to 3 s each on 4 vCPUs, summing to 1.8 min.", "Its runs, timed or not, include those on the perfect crystal, and the semilocal search for the defect's structures."]}}